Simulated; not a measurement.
{"formula": "Li4Al3Si3O12Cl", "space_group": "P-43n", "property": "dielectric response", "method": {"name": "r²SCAN perturbation theory, at 0 K", "program": "dft", "known_error": "In our tests against measurements, in r²SCAN, electronic permittivities of main-group and closed-shell compounds were typically 4% too high (65 crystals), and static ones under 20 were 4% off (85, mostly measured at room temperature)."}, "notes": ["The indices and the reflectance, at normal incidence, hold well below the gap and above the vibrations, and the polarisability is by Clausius and Mossotti's relation.", "Tensors have x along a and y in the plane of a and b, and a Born tensor is that of the atom at its site's listed position, with a row for each direction of the field.", "The listed frequencies are harmonic, at Γ and transverse, with each degenerate set given once. Stability away from Γ wasn't calculated.", "The static permittivity is for a cell that keeps its shape, so it leaves out any part from a piezoelectric strain.", "The remaining notes are on the crystal's structure and ground state.", "The gap in r²SCAN is typically 20 to 30% too narrow, by our tests."], "structure": {"cell": {"a": 8.425}, "sites": [["Li", "8e", 0.1743, 0.1743, 0.1743], ["Al", "6c", 0.25, 0.5, 0], ["Si", "6d", 0.25, 0, 0.5], ["O", "24i", 0.0927, 0.3683, 0.6433], ["Cl", "2a", 0, 0, 0]], "relaxed_in": "r²SCAN", "starting_structure": "a calculated one from the Materials Project"}, "values": {"static_permittivity": 5.09, "electronic_permittivity": 2.36, "ionic_permittivity": 2.73, "refractive_index": 1.54, "principal_refractive_indices": [1.537, 1.537, 1.537], "birefringence": 0.0, "reflectance_below_the_gap": 0.045, "electronic_polarisability_Å3_per_formula_unit": 22.3, "static_permittivity_tensor": [[5.09, 0, 0], [0, 5.09, 0], [0, 0, 5.09]], "electronic_permittivity_tensor": [[2.36, 0, 0], [0, 2.36, 0], [0, 0, 2.36]], "born_charges_e": [{"site": "Li", "mean": 1.06, "tensor": [[1.06, -0.01, 0.02], [0.02, 1.06, -0.01], [-0.01, 0.02, 1.06]]}, {"site": "Al", "mean": 2.59, "tensor": [[2.89, 0, 0], [0, 2.43, 0.21], [0, -0.21, 2.43]]}, {"site": "Si", "mean": 2.97, "tensor": [[3.2, 0, 0], [0, 2.85, -0.19], [0, 0.19, 2.85]]}, {"site": "O", "mean": -1.66, "tensor": [[-1.45, 0.14, 0.04], [0.19, -1.78, -0.57], [0.01, -0.58, -1.74]]}, {"site": "Cl", "mean": -1.04}], "infrared_active_frequencies_cm-1": [114, 130, 178, 209, 261, 295, 326, 351, 392, 440, 450, 479, 701, 749, 764, 941, 949, 963], "permittivity_that_each_adds": [0.3, 0.0, 0.0, 0.0, 0.19, 0.24, 0.64, 0.02, 0.08, 0.24, 0.22, 0.12, 0.07, 0.04, 0.11, 0.31, 0.12, 0.02], "other_optical_frequencies_cm-1": [104, 156, 166, 190, 194, 207, 228, 275, 278, 290, 304, 305, 319, 335, 345, 360, 369, 409, 417, 434, 447, 527, 546, 548, 565, 609, 659, 670, 743, 767, 926, 939, 954, 966, 981, 1027, 1041], "highest_polar_longitudinal_frequency_cm-1": 1051}, "ground_state": {"method": "r²SCAN", "program": "dft", "energy_above_hull_meV_per_atom": 5, "magnetic_order": "none"}, "notes_on_the_results": {"notes": ["Of the 2.73 that the ions add to the mean permittivity, 0.64 comes from the vibration at 326 cm⁻¹ (kinetic energy 49% Li, 34% O and 17% Al), 0.31 from that at 941 cm⁻¹ (67% O and 31% Si) and 0.30 from that at 114 cm⁻¹ (85% Cl). The polar vibrations' mean frequency, weighted by what each adds and taken over inverse squares, is 263 cm⁻¹.", "The lowest optical vibration's kinetic energy is 94% Cl, and the highest one's 64% O and 35% Si."]}, "run_times": {"this_property": ["r²SCAN DFPT Γ-point phonons, permittivity and Born charges with their ground state (46 atoms, 3×3×3 k-mesh, further k-points of its own for the field's response): 85 s on 16 vCPUs (AMD EPYC)."]}}